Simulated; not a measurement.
{"material": "amorphous Dy₀.₇Ga₀.₃O₁.₅ on GaN", "family": "amorphous insulators on GaN and silicon carbide", "design": {"channel": "GaN", "host": "Dy", "guest": "Ga", "share": 0.3, "nitrogen": 0}, "what": "one cell of amorphous Dy₀.₇Ga₀.₃O₁.₅", "formula": "Dy28Ga12O60", "method": "Quenched from the melt with the learned potential PET-MAD, which also gave the vibrations, and relaxed with its cell in r²SCAN (our DFT code). The gap with vibrations is from one snapshot, so its difference from the gap at rest is noisy. A gap is at Γ. It passes over one filled level for every 20 anions, and up to as many empty ones that are spread over fewer than ten atoms. The optical permittivity is from r²SCAN in VASP.", "check_against_measurements": {"summary": "Barriers for holes were compared with 18 photoemission values from three groups, mostly of simple oxides on GaN. A change of insulator within one group's values was 0.63 eV off, against 1.03 eV for predicting no change, but among the metal oxides alone it was hardly better than predicting no change. Barriers for electrons failed the same check (1.6 eV off, no better than no change), and oxynitrides, the interface's own dipole and the other properties are unchecked.", "properties": {"barrier for holes": {"bar": "missed, with an error in a change of 0.63 eV, where 0.5 was allowed and predicting no change gives 1.03", "least_change_taken_as_resolved": "0.65 eV"}}, "failed": {"barrier for electrons": "an error in a change of 1.63 eV, against a bar of 0.50 and 1.60 for predicting no change"}}, "caveats": ["The learned potential treated Dy as Y. DFT has Dy with its 4f shell in the core, so the edges leave out any 4f levels.", "The hybrid's gaps of these glasses can miss those of real films by about 2 eV either way. Silica's is 9.9 eV against a measured 8.9 (Afanas'ev and Stesmans, 2000), and MgO's barriers on GaN are 2.3 eV for holes and 0.1 for electrons, against a measured 1.2 and 2.8 (Supardan and colleagues, 2019)."], "caution": "Some of these results are doubtful; see the notes after them.", "quench_ps": 14.4, "partly_crystallised": false, "density_g_cm3": 7.376, "optical_permittivity_zz": 3.698, "gap_ev": {"r2scan": 3.571, "hse06": 4.622, "dielectric_dependent_pbe0": 5.546, "dielectric_dependent_pbe0_with_vibrations": 5.132}, "cations": {"Dy": {"anions_around": 6.214, "median_bond_angstrom": 2.289}, "Ga": {"anions_around": 4.167, "median_bond_angstrom": 1.873}}, "largest_force_left_ev_angstrom": 0.024, "structure_from_learned_potential": {"lattice_angstrom": [[11.315, 0.0, 0.0], [0.0, 11.315, 0.0], [0.0, 0.0, 11.315]], "sites_fractional": [["Dy", 0.064, 0.7995, 0.305], ["Dy", 0.7529, 0.7937, 0.7731], ["Dy", 0.8057, 0.6989, 0.4938], ["Ga", 0.0759, 0.6755, 0.0388], ["Dy", 0.4884, 0.3606, 0.104], ["O", 0.1826, 0.1894, 0.2004], ["O", 0.0735, 0.8141, 0.9543], ["Dy", 0.0488, 0.1084, 0.3134], ["O", 0.9381, 0.1859, 0.1661], ["O", 0.187, 0.7413, 0.4456], ["O", 0.3479, 0.2663, 0.0041], ["O", 0.8448, 0.3959, 0.1017], ["O", 0.3042, 0.0351, 0.9064], ["Dy", 0.258, 0.9178, 0.5207], ["O", 0.9221, 0.7965, 0.643], ["O", 0.1743, 0.7058, 0.1746], ["O", 0.9783, 0.5503, 0.7647], ["O", 0.9187, 0.6342, 0.0684], ["Ga", 0.7645, 0.6091, 0.0094], ["O", 0.339, 0.0329, 0.3772], ["Ga", 0.9731, 0.1914, 0.0043], ["O", 0.0673, 0.4702, 0.2736], ["Dy", 0.7869, 0.9362, 0.2936], ["O", 0.7551, 0.8846, 0.4836], ["Dy", 0.5267, 0.6834, 0.559], ["O", 0.6543, 0.2624, 0.1925], ["Dy", 0.1427, 0.9589, 0.8215], ["Dy", 0.1074, 0.4424, 0.8416], ["O", 0.8296, 0.8972, 0.9356], ["O", 0.4485, 0.8512, 0.4884], ["O", 0.7063, 0.6293, 0.6598], ["O", 0.0767, 0.3109, 0.9766], ["O", 0.4424, 0.2044, 0.2352], ["Ga", 0.7607, 0.3498, 0.9735], ["O", 0.4035, 0.5619, 0.476], ["Dy", 0.6816, 0.152, 0.8084], ["Dy", 0.5586, 0.4841, 0.8254], ["Ga", 0.1354, 0.1721, 0.6269], ["O", 0.6906, 0.5648, 0.154], ["O", 0.3737, 0.766, 0.9123], ["Dy", 0.1691, 0.3726, 0.1368], ["O", 0.6023, 0.0122, 0.3428], ["O", 0.2148, 0.5733, 0.7401], ["O", 0.6624, 0.3294, 0.6668], ["O", 0.4368, 0.3571, 0.739], ["Dy", 0.0214, 0.3915, 0.4581], ["Dy", 0.445, 0.9309, 0.8056], ["Dy", 0.8262, 0.4705, 0.6868], ["O", 0.7528, 0.0791, 0.6397], ["O", 0.2481, 0.8205, 0.7036], ["Dy", 0.8818, 0.5349, 0.2396], ["O", 0.0731, 0.9517, 0.433], ["O", 0.5977, 0.9979, 0.8877], ["Dy", 0.347, 0.6339, 0.0653], ["O", 0.4988, 0.1212, 0.7132], ["O", 0.6448, 0.6375, 0.4052], ["O", 0.7571, 0.4918, 0.888], ["O", 0.6736, 0.7167, 0.9319], ["O", 0.4445, 0.6049, 0.7166], ["Dy", 0.6549, 0.8965, 0.0352], ["Dy", 0.3211, 0.4552, 0.6106], ["Ga", 0.5127, 0.2621, 0.617], ["O", 0.8402, 0.2219, 0.9107], ["O", 0.0456, 0.0513, 0.9701], ["O", 0.4795, 0.9925, 0.1271], ["O", 0.5702, 0.183, 0.4806], ["Dy", 0.7669, 0.2363, 0.5021], ["Ga", 0.9619, 0.9204, 0.0244], ["Dy", 0.0745, 0.6523, 0.6202], ["Ga", 0.3193, 0.6903, 0.7802], ["O", 0.607, 0.3069, 0.9379], ["O", 0.1708, 0.5482, 0.996], ["O", 0.584, 0.8489, 0.6888], ["O", 0.3316, 0.4672, 0.1902], ["O", 0.1863, 0.3026, 0.7193], ["O", 0.8943, 0.7194, 0.3222], ["O", 0.3749, 0.2861, 0.5142], ["O", 0.0316, 0.0633, 0.6965], ["O", 0.8641, 0.0939, 0.4011], ["Dy", 0.9154, 0.983, 0.5666], ["Dy", 0.2672, 0.5825, 0.3495], ["Dy", 0.3362, 0.2076, 0.8117], ["Ga", 0.5897, 0.1093, 0.2055], ["O", 0.7264, 0.0374, 0.1409], ["O", 0.4724, 0.5158, 0.9874], ["O", 0.6467, 0.8131, 0.2156], ["O", 0.9722, 0.9311, 0.1897], ["O", 0.4373, 0.6939, 0.2339], ["O", 0.1019, 0.2117, 0.4735], ["Dy", 0.4642, 0.8868, 0.293], ["Dy", 0.6001, 0.9885, 0.5424], ["O", 0.1665, 0.5045, 0.5077], ["Dy", 0.3179, 0.1043, 0.0983], ["Ga", 0.414, 0.18, 0.3957], ["Ga", 0.8133, 0.2753, 0.2128], ["Ga", 0.6015, 0.66, 0.2513], ["O", 0.8434, 0.3587, 0.352], ["O", 0.2592, 0.0639, 0.6652], ["O", 0.9052, 0.3211, 0.5988], ["O", 0.9271, 0.5557, 0.5268]]}, "structure_after_r2scan": {"lattice_angstrom": [[11.326, -0.109, 0.06], [-0.109, 11.331, -0.231], [0.06, -0.231, 11.14]], "sites_fractional": [["Dy", 0.0627, 0.7993, 0.3092], ["Dy", 0.7417, 0.8056, 0.773], ["Dy", 0.8041, 0.7022, 0.4973], ["Ga", 0.0804, 0.6762, 0.0386], ["Dy", 0.49, 0.3618, 0.1071], ["O", 0.1854, 0.1914, 0.2036], ["O", 0.0825, 0.8125, 0.9538], ["Dy", 0.0494, 0.1041, 0.3104], ["O", 0.9459, 0.1899, 0.165], ["O", 0.1787, 0.7405, 0.4534], ["O", 0.3488, 0.264, 0.011], ["O", 0.8525, 0.3944, 0.102], ["O", 0.3011, 0.0369, 0.9063], ["Dy", 0.2598, 0.9182, 0.5197], ["O", 0.9195, 0.804, 0.6449], ["O", 0.1778, 0.7109, 0.1768], ["O", 0.9756, 0.5541, 0.7625], ["O", 0.923, 0.6355, 0.0712], ["Ga", 0.7708, 0.615, 0.006], ["O", 0.3358, 0.0285, 0.3682], ["Ga", 0.9734, 0.1898, 0.9983], ["O", 0.0676, 0.474, 0.2736], ["Dy", 0.7887, 0.9311, 0.2941], ["O", 0.751, 0.8856, 0.4854], ["Dy", 0.5221, 0.6841, 0.5537], ["O", 0.6579, 0.2609, 0.1882], ["Dy", 0.1415, 0.961, 0.8177], ["Dy", 0.1002, 0.4448, 0.8385], ["O", 0.8345, 0.8802, 0.9452], ["O", 0.4456, 0.8505, 0.4787], ["O", 0.7016, 0.6341, 0.6596], ["O", 0.0838, 0.3036, 0.9657], ["O", 0.4472, 0.2021, 0.2369], ["Ga", 0.7615, 0.3523, 0.9744], ["O", 0.3974, 0.5585, 0.4729], ["Dy", 0.6789, 0.1545, 0.809], ["Dy", 0.5616, 0.4906, 0.8256], ["Ga", 0.1324, 0.175, 0.6259], ["O", 0.695, 0.5633, 0.1487], ["O", 0.3818, 0.7658, 0.9192], ["Dy", 0.1686, 0.3676, 0.1337], ["O", 0.6035, 0.0102, 0.3407], ["O", 0.2113, 0.5799, 0.7441], ["O", 0.6598, 0.3323, 0.6688], ["O", 0.4335, 0.3597, 0.7454], ["Dy", 0.0184, 0.39, 0.4558], ["Dy", 0.4452, 0.9307, 0.8145], ["Dy", 0.8214, 0.4777, 0.6835], ["O", 0.7504, 0.0838, 0.6375], ["O", 0.2658, 0.8286, 0.7081], ["Dy", 0.8807, 0.5349, 0.2434], ["O", 0.0745, 0.9542, 0.4377], ["O", 0.6225, 0.9809, 0.8708], ["Dy", 0.3471, 0.6302, 0.0665], ["O", 0.4943, 0.1215, 0.7235], ["O", 0.6459, 0.6336, 0.4023], ["O", 0.7615, 0.4897, 0.8867], ["O", 0.6716, 0.7101, 0.9271], ["O", 0.4442, 0.602, 0.7148], ["Dy", 0.6571, 0.8936, 0.0346], ["Dy", 0.3191, 0.4551, 0.6128], ["Ga", 0.5091, 0.2622, 0.6237], ["O", 0.8386, 0.2199, 0.9112], ["O", 0.043, 0.0475, 0.969], ["O", 0.4861, 0.9917, 0.1159], ["O", 0.5652, 0.1786, 0.4853], ["Dy", 0.7638, 0.2351, 0.501], ["Ga", 0.968, 0.9147, 0.0272], ["Dy", 0.0727, 0.6535, 0.6208], ["Ga", 0.3229, 0.6933, 0.7819], ["O", 0.6073, 0.3094, 0.9393], ["O", 0.1708, 0.5451, 0.9969], ["O", 0.5705, 0.8461, 0.6813], ["O", 0.3286, 0.4668, 0.1899], ["O", 0.187, 0.3088, 0.717], ["O", 0.8895, 0.7256, 0.322], ["O", 0.3723, 0.2828, 0.5191], ["O", 0.0288, 0.0702, 0.7027], ["O", 0.8654, 0.0925, 0.4015], ["Dy", 0.9145, 0.9878, 0.5684], ["Dy", 0.2587, 0.5808, 0.3509], ["Dy", 0.3286, 0.2112, 0.8147], ["Ga", 0.5947, 0.1083, 0.2047], ["O", 0.7337, 0.0352, 0.143], ["O", 0.4736, 0.513, 0.9904], ["O", 0.6461, 0.8101, 0.212], ["O", 0.9789, 0.9315, 0.1946], ["O", 0.4392, 0.6911, 0.2344], ["O", 0.0986, 0.2135, 0.4731], ["Dy", 0.4639, 0.8857, 0.2851], ["Dy", 0.5962, 0.9868, 0.5423], ["O", 0.163, 0.504, 0.512], ["Dy", 0.3204, 0.1032, 0.1027], ["Ga", 0.4124, 0.1765, 0.397], ["Ga", 0.8168, 0.2733, 0.2092], ["Ga", 0.6024, 0.6577, 0.2482], ["O", 0.8404, 0.3585, 0.3534], ["O", 0.2531, 0.0678, 0.6629], ["O", 0.9018, 0.3242, 0.5999], ["O", 0.9244, 0.5581, 0.521]]}, "notes_on_the_results": {"known_limit": "Against 12 measured cases on GaN and SiC, ten of this method's conduction edges were within about 0.8 eV, as often high as low. MgO's was about 3 eV too low, and that of an oxide of Al and Ti 1.5 eV too high. So a change in the barrier for electrons between insulators was no better than predicting none. Where our DFT code holds a lanthanide's 4f shell in the core, it uses pslibrary's PAW files with an added f projector. That projector was set by agreement with VASP, so a repeat in VASP isn't wholly independent. "}, "run_times": ["r²SCAN and HSE06 on the channel's crystal in our DFT code (4 atoms): 11 s on 16 vCPUs (Intel Xeon).", "melt, quench and vibrations of the glass with PET-MAD, 6 runs (100 atoms): 1,215 to 1,821 s each on 4 vCPUs (AMD EPYC, Intel Xeon).", "r²SCAN relaxation of the glass in our DFT code, 6 runs (100 atoms): 254 to 564 s each on 16 vCPUs (AMD EPYC, Intel Xeon).", "levels of the glass in our DFT code, once with HSE06 and twice with dielectric-dependent PBE0, 6 runs (100 atoms): 234 to 419 s each on 16 vCPUs (AMD EPYC).", "melt and quench of the insulator on the channel with PET-MAD, 10 runs (287 atoms): 783 to 1,581 s each on 16 vCPUs (AMD EPYC, Intel Xeon).", "r²SCAN relaxation of the stack in our DFT code, 10 runs (377 atoms): 575 to 820 s each on 16 vCPUs (AMD EPYC, Intel Xeon)."]}